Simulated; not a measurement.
{"formula": "K3Na(SO4)2", "space_group": "P-3m1", "property": "spin–orbit splittings at the band edges", "method": {"name": "r²SCAN with spin–orbit coupling", "program": "dft", "known_error": "In our tests on 11 semiconductors with no atom heavier than tellurium, r²SCAN's split-off energies were typically 5% under the measured ones (in Carrier and Wei, arXiv:cond-mat/0403409), while its gaps are usually too narrow, and its spin splittings have had only one test against measurement (Sakano et al., arXiv:1205.3005)."}, "notes": ["The bands, and so the gap, were made self-consistent with spin–orbit coupling, with no atom moved.", "The crystal has an inversion, which with time reversal keeps every level twofold, so no band's spins are split.", "The remaining notes are on the crystal's structure and ground state.", "The gap in r²SCAN is typically 20 to 30% too narrow, by our tests."], "structure": {"cell": {"a": 5.661, "c": 7.289}, "sites": [["K", "1a", 0, 0, 0], ["K", "2d", "1/3", "2/3", 0.3257], ["Na", "1b", 0, 0, 0.5], ["S", "2d", "1/3", "2/3", 0.7682], ["O", "2d", "1/3", "2/3", 0.9689], ["O", "6i", 0.191, 0.809, 0.6961]], "relaxed_in": "r²SCAN", "starting_structure": "a measured one from the Crystallography Open Database"}, "values": {"r²SCAN_gap_without_the_coupling_eV": 6.37, "r²SCAN_gap_with_the_coupling_eV": 6.36, "valence_top_at": "A", "conduction_bottom_at": "Γ", "valence_spin_splitting_meV": 0, "valence_spin_splitting_coefficient_α_eV_Å": 0, "conduction_spin_splitting_meV": 0, "conduction_spin_splitting_coefficient_α_eV_Å": 0}, "ground_state": {"method": "r²SCAN", "program": "dft", "energy_above_hull_meV_per_atom": 0, "magnetic_order": "none"}, "notes_on_the_results": {"notes": ["Without the coupling, neither edge is a threefold level that lies clear of the other bands, so no split-off energy is given."]}, "run_times": {"this_property": ["r²SCAN+SOC single point with band energies (14 atoms, 4×4×4 k-mesh, with a search for the band edges over many further k-points): 8 s on 16 vCPUs (AMD EPYC)."]}}